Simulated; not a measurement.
{"fragment": "Ta(CH3NCH2)(N(CH3)2)", "formula": "TaC4H11N2", "face": "Al₃Ta(110)", "about": "Part of a network of reactions for the thermal atomic layer deposition of Al3Ta on itself. The slab was cut from the crystal at rev-vdW-DF2's lattice (a = 3.846, c = 8.550 Å), and is 8.1 Å thick, with its lowest 57% of atoms held and Al outermost. In rev-vdW-DF2 it had the lowest surface energy of 23 endings of 9 low-index faces that aren't polar, each in its smallest cell, at chemical potentials midway between those of the film's equilibria with its two neighbouring solids. In rev-vdW-DF2's tests of this slab with Cl, CO and an adatom, a finer k-mesh than the energies' moved an energy of adsorption by up to 0.01 eV (0.7%), a wider cell (where the site was the same) by 0.01 eV (0.6%), and more held layers by 0.04 eV (2.3%), where the percentages are of those energies' mean size.", "method": "Plane-wave PAW DFT. rev-vdW-DF2 made the structures and vibrations, from starts that learned potentials proposed, and r²SCAN+rVV10, optB88-vdW and RPBE are single points on those structures. optB88-vdW is close kin to rev-vdW-DF2, so their agreement shows little, and RPBE has no dispersion, so it binds large fragments too weakly. A star marks what is adsorbed. Each fragment is alone in its cell on a clean face, where a film that grows is crowded and rough. Energies are electronic, with no zero-point energy unless they say so. The slab is Al66Ta18, with its lowest 48 atoms held, in a cell of 1.40 nm² by 25 Å, with a dipole correction. Its k-mesh is 2×2 shifted for structures and 3×3 for energies, which are extrapolated from a Gaussian smearing of 0.2 eV. Each energy had a search for lower electronic states. rev-vdW-DF2's also tested for a magnet, and the other methods have spin only where it found one. Free molecules and solids were relaxed in rev-vdW-DF2 too, in cells and meshes of their own, and each method has one cutoff for them and the slab. Atoms count as bonded within 1.22 times the sum of their covalent radii plus 0.1 Å, and hollows of different stacking aren't told apart. Wavenumbers are with the slab held still, so by the reduced mass the stretch of a bond to one of its atoms is too low, by up to about half where that atom is much the lighter.", "search": "The learned potential PET-MAD relaxed 112 starts, which were made by docking it at random sites. It then tried 96 changes to the lowest. Another learned potential relaxed 144 more starts. DFT relaxed 5 of the proposed structures.", "known_errors": ["Against 9 binding energies of H, O and small molecules on Ru, Rh and Ir, derived from measurements, the mean absolute error was 0.33 eV (29% of the mean size) in rev-vdW-DF2, 0.49 (43%) in r²SCAN+rVV10, 0.33 (29%) in optB88-vdW and 0.29 (25%) in RPBE. In rev-vdW-DF2, all of them were too strong. RPBE's error is mostly that of NH₃ and two alkanes, which it binds too weakly or not at all. In rev-vdW-DF2, 7 differences between them of over 0.2 eV (0.61 on average) were 25% off, and 100% had the right sign. So rev-vdW-DF2 missed our pass mark (0.2 eV and 25%, with differences under 50% off and 85% right in sign). Trends between faces are barely tested. No measured case had a halogen, a precursor or a large ligand, or was on Mo or a compound.", "In all 26 whole reactions that were checked against tabulated enthalpies (of metal halides, carbonyls and RuO₄), all four methods put the way from the gaseous precursor to the film too far uphill, by a mean 1.6 to 1.9 eV a molecule (47% to 57% of the mean size). Their spread doesn't show this error, and how it's shared among the steps is unknown.", "A random 75 early fragments were searched again, about three times as hard and from another seed. In rev-vdW-DF2 that found a state over 0.1 eV lower (3% of a mean formation energy) in 6 of them, by at most 0.8 eV. The larger ones among them had had about 50 to 65 starts on PET-MAD, where later ones have 112."], "formation_energy_eV": {"reaction": "Ta(solid) + 4 CH4(g) + 2 NH3(g) → Ta(CH3NCH2)(N(CH3)2)* + 5.5 H2(g)", "rev-vdW-DF2": 2.64, "r²SCAN+rVV10": 3.07, "optB88-vdW": 2.45, "RPBE": 4.59, "range": "2.14 eV, 67% of their mean size (0.62 eV without RPBE)", "signs": "agree"}, "in_rev-vdW-DF2": {"bonded": "Ta to 4 Al and 1 Ta; N to 1 Al (×2)", "bonds_to_the_slab_Å": {"Ta1–Ta(s)": [2.67], "Ta1–Al(s)": [2.79, 2.87, 2.9, 2.91], "N5–Al(s)": [1.96], "N14–Al(s)": [2.08]}, "own_bonds_Å": {"Ta1–C2": 2.19, "Ta1–N5": 2.15, "C2–N5": 1.44, "N5–C6": 1.46, "Ta1–N14": 2.14, "C10–N14": 1.48, "N14–C15": 1.48}, "bader_charge_e": -1.02, "bader_charges_e": {"Ta1": 0.83, "C2": -0.02, "N5": -1.41, "C6": 0.33, "C10": 0.28, "N14": -1.34, "C15": 0.29}, "work_function_eV": {"clean": 4.01, "with_it": 3.37}, "d_band_centre_of_the_bonded_atoms_when_clean_eV": 0.47, "largest_move_of_a_slab_atom_Å": 0.16, "poses_and_their_eV_above_it_on_the_structures_mesh": [["Ta to 4 Al and 1 Ta; N to 1 Al (×2)", 0.0], ["Ta to 4 Al and 1 Ta; N to 1 Al", 0.07], ["Ta to 5 Al and 1 Ta; C to 1 Al; N to 1 Al (×2)", 0.28], ["Ta to 5 Al and 1 Ta; C to 1 Al; N to 1 Al (×2)", 0.29]], "structure_Å": "Ta1 0.00 0.00 1.38; C2 -1.91 -0.45 2.34; H3 -2.92 -0.32 1.93; H4 -1.88 -0.20 3.42; N5 -1.22 -1.66 2.00; C6 -0.91 -2.64 3.04; H7 -0.53 -2.15 3.96; H8 -1.81 -3.23 3.31; H9 -0.13 -3.33 2.68; C10 2.67 0.86 2.65; H11 3.07 0.07 2.00; H12 2.50 0.44 3.66; H13 3.45 1.65 2.75; N14 1.42 1.43 2.10; C15 0.94 2.49 3.01; H16 0.00 2.92 2.63; H17 1.69 3.29 3.09; H18 0.76 2.08 4.02; Ta(s) 0.07 -0.05 -1.29; Al(s) 1.46 -2.16 0.09; Al(s) -1.32 2.09 0.10; Al(s) -1.35 -2.25 0.14; Al(s) 1.50 2.11 0.14"}, "run_times": ["a search for a fragment's poses with the learned potential PET-MAD (102 atoms): 1,171 s on 16 vCPUs (Intel Xeon).", "relaxations with a learned potential, and not DFT (102 atoms): 33 s on one shared H100.", "rev-vdW-DF2 relaxation of a slab, 6 runs (84 to 102 atoms): 35 to 928 s each on 16 vCPUs (AMD EPYC, Intel Xeon).", "rev-vdW-DF2 single point on a slab, with a search for lower electronic states, 4 runs (84 to 102 atoms): 18 to 240 s each on 16 vCPUs (AMD EPYC).", "r²SCAN+rVV10 single point on a slab, with a search for lower electronic states, 2 runs (84 to 102 atoms): 126 to 162 s each on 16 vCPUs (AMD EPYC).", "optB88-vdW single point on a slab, with a search for lower electronic states, 2 runs (84 to 102 atoms): 29 to 148 s each on 16 vCPUs (AMD EPYC, Intel Xeon).", "RPBE single point on a slab, with a search for lower electronic states, 2 runs (84 to 102 atoms): 28 to 40 s each on 16 vCPUs (AMD EPYC).", "rev-vdW-DF2 force constants of an adsorbate by finite differences in the DFT code, 3 runs (102 atoms): 530 to 544 s each on 16 vCPUs (AMD EPYC)."]}